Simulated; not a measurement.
{"formula": "La6Cu2Al", "space_group": "Immm", "property": "relaxed structure and formation energy", "method": {"name": "r²SCAN", "program": "dft", "known_error": "On alloys and other crystals with few anions or none in our tests, it missed measured formation enthalpies by 0.05 eV per atom and volumes by 1.5% on average. Its competing phases and elements may have used any of our builds. Put on one zero, their energies agreed within 0.13 meV per atom in nine of ten, but about one magnetic run in fifty ended in another state."}, "notes": ["The hull is built from a list of measured and predicted phases of these elements, in the same method. Most of those were relaxed by a learned potential and then loosely by DFT, which in a few left the potential's cell as it was.", "In our tests the cohesive energies of 22 transition metals missed by 0.4 eV per atom on average, and a compound carries its elements' errors in proportion.", "The states at the Fermi level are averaged over about 0.1 eV.", "A label such as La1 counts that element's sites, in the structure's order.", "The formation energy is relative to double hcp La, fcc Cu and fcc Al.", "Our list of phases has no other structure of this formula, so none was compared."], "values": {"formation_energy_eV_per_atom": -0.142, "energy_above_hull_meV_per_atom": 47, "cohesive_energy_eV_per_atom": 4.03, "band_gap_eV": 0.0, "states_at_fermi_level_per_eV_per_atom": 1.22, "unenhanced_sommerfeld_coefficient_mJ_per_K2_per_mol_of_atoms": 2.87, "density_g_per_cm3": 6.04, "volume_Å3_per_atom": 30.18, "magnetic_order": "none", "dimensions_of_bonding": 3, "is_polar": false, "nearest_neighbours_Å": {"Cu–Cu": 2.53, "La–Cu": 2.93, "La–Al": 3.24}, "neighbours": {"La1": "2 Cu at 2.97 and 3.64 Å, 2 Al at 3.24 and 3.42 Å and 9 La at 3.69 to 3.97 Å", "La2": "3 Cu (1 at 2.93 and 2 at 3.15 Å), 1 Al at 3.46 Å and 10 La at 3.61 to 4.01 Å", "La3": "3 Cu (2 at 3.07 and 1 at 3.17 Å), 2 Al at 3.30 and 4.01 Å and 9 La at 3.73 to 4.01 Å", "Cu1": "8 La (2 at 2.97, 4 at 3.15 and 2 at 3.17 Å)", "Cu2": "1 Cu at 2.53 Å and 8 La (2 at 2.93, 4 at 3.07 and 2 at 3.64 Å)", "Al1": "12 La (4 at 3.42, 4 at 3.46 and 4 at 4.01 Å) [icosahedron]", "Al2": "8 La (4 at 3.24 and 4 at 3.30 Å)"}, "shortest_distances_of_other_pairs_Å": {"Cu–Al": 3.5}, "lowest_mixture_of_other_formulas": [{"formula": "La3Al", "space_group": "P6_3/mmc", "share_of_atoms": 0.444, "formation_energy_eV_per_atom": -0.259, "structure_is_from": "the Materials Project"}, {"formula": "La2Cu", "space_group": "Pnma", "share_of_atoms": 0.333, "formation_energy_eV_per_atom": -0.115, "structure_is_by_analogy": true}, {"formula": "LaCu", "space_group": "Pnma", "share_of_atoms": 0.222, "formation_energy_eV_per_atom": -0.162, "structure_is_from": "the Materials Project"}], "energy_above_that_mixture_meV_per_atom": 47}, "structure": {"cell": {"a": 9.611, "b": 10.575, "c": 10.69}, "sites": [["La", "8l", 0, 0.3123, 0.2392], ["La", "8m", 0.193, 0, 0.1691], ["La", "8n", 0.2827, 0.3236, 0], ["Cu", "4g", 0, 0.1689, 0], ["Cu", "4i", 0, 0, 0.3815], ["Al", "2b", 0, 0.5, 0.5], ["Al", "2d", 0.5, 0, 0.5]], "relaxed_in": "r²SCAN", "before_relaxation": {"source": "a calculated one from the Alexandria database", "space_group": "Immm", "cell": {"a": 9.789, "b": 10.388, "c": 10.526}, "sites": [["La", "8l", 0, 0.3057, 0.2414], ["La", "8m", 0.2065, 0, 0.1768], ["La", "8n", 0.275, 0.3174, 0], ["Cu", "4g", 0, 0.1418, 0], ["Cu", "4i", 0, 0, 0.3815], ["Al", "2b", 0, 0.5, 0.5], ["Al", "2d", 0.5, 0, 0.5]]}}, "notes_on_the_results": {"notes": ["DFT reaches this structure both by itself and after a learned potential has taken the relaxation's first steps. No distortion of lower symmetry was looked for, except any that an order of spins or orbitals brings, so the crystal may be unstable against one.", "No lower state came from starting with parallel or opposed spins."]}, "run_times": {"relaxation_and_ground_state": ["The learned potential PET-MAD, first guess at the structure, which DFT may not use (18 atoms): 12 s on 4 vCPUs (AMD EPYC).", "r²SCAN single point, 3 runs (18 atoms): from 50 s (72 k-points, light settings) to 3.6 min (3×3×3 k-mesh, spin-polarised) on 4 vCPUs (Intel Xeon), summing to 5.5 min.", "r²SCAN single point, 15 runs: from 13 s (18 atoms, 192 k-points) to 86 s (18 atoms, 72 k-points, spin-polarised, light settings) on 16 vCPUs, summing to 11 min.", "r²SCAN relaxation, 3 runs (18 atoms): from 13 s (3×3×3 k-mesh, 8 steps) to 37 s (72 k-points, 5 steps) on 16 vCPUs, summing to 84 s.", "r²SCAN single point with band energies (18 atoms, 96 k-points, bands at 90 k-points): 43 s on 16 vCPUs (Intel Xeon).", "Together these used 3.9 vCPU-hours."]}}